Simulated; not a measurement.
{"formula": "Zr3GeO8", "space_group": "I-42m", "property": "point defect", "of": {"defect": "Ge on Zr's site", "site": ["Zr", "4d", 0, 0.5, 0.25]}, "method": {"name": "HSE06 supercell at one k-point, with the atoms relaxed from where r²SCAN left them after a search in PBEsol, and corrected for its size, with r²SCAN's changes of energy in a larger supercell of 144 atoms", "program": "VASP 6.6.1, with our DFT code for the band gap and the permittivities, and pydefect 0.10.1 for the correction", "known_error": "This sort of defect wasn't checked systematically, but donors' levels deeper than 0.1 eV were 0.3 eV from measured ones on average, and anion vacancies' 0.5 eV; those tests had no larger supercell and no relaxation in the hybrid."}, "notes": ["An electron that might trap itself beside it wasn't sought. Only the nearest neighbours are listed, so longer bonds may be left out. An element's sites are numbered in the order in which the structure lists them.", "The remaining notes are on the crystal's structure and ground state.", "The gap in r²SCAN is typically 20 to 30% too narrow, by our tests."], "caution": "Some of these results are doubtful; see the notes after them.", "structure": {"cell": {"a": 5.015, "c": 10.493}, "sites": [["Zr", "2a", 0, 0, 0], ["Zr", "4d", 0, 0.5, 0.25], ["Ge", "2b", 0, 0, 0.5], ["O", "8i", 0.1961, 0.1961, 0.1598], ["O", "8i", 0.2132, 0.2132, 0.4113]], "relaxed_in": "r²SCAN", "starting_structure": "a measured one from the Crystallography Open Database"}, "values": {"host_band_gap_eV": 5.72, "stable_charges": [3, 0, -2], "further_charges_may_be_stable": true, "transition_levels": [{"charges": "+3/0", "above_valence_band_eV": 0.78, "below_conduction_band_eV": 4.94}, {"charges": "0/-2", "above_valence_band_eV": 4.36, "below_conduction_band_eV": 1.36}]}, "ground_state": {"method": "r²SCAN", "program": "our DFT code", "energy_above_hull_meV_per_atom": 2, "magnetic_order": "none"}, "notes_on_the_results": {"notes": ["Charges from +4 to −2 were calculated, in a supercell of 60 atoms whose images lie 9.5 Å apart. There, at one mean-value k-point, away from Γ, VASP relaxed 62 defect structures with PBEsol, and then, with r²SCAN, the best at each charge that the defect held. A relaxation stops, often at its first step in the second functional, once it is predicted to gain under 4 meV more in the first or 8 meV in the second, and that gain is counted. One that runs out of steps may have up to 50 meV left. The size correction (after Kumagai and Oba) uses a static permittivity of 16 to 27 by axis. Each of two sites of Zr had its own search through the charges. The numbers here are for the site Zr2, on which the defect costs least in r²SCAN, to within 0.1 eV, in mid-gap.", "VASP then relaxed the perfect cell and seven of the defect's structures in HSE06, on the same lattice. The perfect cell's atoms hardly moved. The valence-band top is the perfect cell's highest level, moved by r²SCAN's step from its k-point to the true top, and the gap of 5.7 eV is HSE06's by our DFT code.", "With r²SCAN, VASP also relaxed the states that are stable or nearly so in a larger supercell, of 144 atoms whose images lie 11.9 Å apart, and corrected them likewise. That changed their energies by +0.46 eV at +3, +0.25 eV at +2, +0.18 eV at +1, +0.21 eV at 0, +0.08 eV at −1 and +0.03 eV at −2. HSE06 wasn't run in that cell, and its energies at those charges are given the same changes.", "As the Fermi level rises through the gap, the defect's charge goes from +3 to 0, then −2. (+3/0) lies 0.78 eV above the valence-band top and 4.94 eV below the conduction-band bottom. It takes more than one electron at once (negative U), and there the charge +2 lies 0.01 eV higher and +1 lies 0.55 eV higher. (0/−2) lies 4.36 eV above the valence-band top and 1.36 eV below the conduction-band bottom. It takes more than one electron at once (negative U), and there the charge −1 lies 0.60 eV higher.", "Counting from the valence-band top, the study from r²SCAN's energies, in the same gap, has (+3/0) at 0.67 eV; (0/−2) at 4.43 eV.", "At a charge of 0, it has 4 O at 1.81 Å, where Zr had 8 O at 2.04 to 2.47 Å. At a charge of −2, it has 8 O at 2.18 to 2.58 Å, where Zr had 8 O at 2.04 to 2.47 Å. At a charge of +3, with one unpaired electron and 91% of the atoms' spin on two O, it has 5 O at 1.79 to 2.09 Å, where Zr had 8 O at 2.04 to 2.47 Å, and lies 0.7 Å off the site, and one O atom has moved 1.0 Å off its site.", "The defect's own relaxation in HSE06 gained 0.36 eV at +4, 0.05 eV at +3, 0.04 eV at +2, 0.02 eV at +1, 0.02 eV at 0, 0.01 eV at −1 and 0.02 eV at −2.", "The following capture's numbers are only for information, and aren't settled, since one of its two states isn't counted as stable. At a charge of +3 the defect can capture an electron from the conduction-band bottom, which frees 4.93 eV. The atoms then move, by 3.3 amu^½ Å in mass-weighted distance, and give 1.53 eV to phonons, so the emission peaks at 3.40 eV. Of that relaxation, 0.32 eV is the correction for the cell's size, mostly for the ions' polarisation beyond it. The motion and its forces are only those within the cell. By the forces that set off that motion, the phonons' mean energy is 91 meV, and so the Huang–Rhys factor is 17. That makes the band 0.88 eV wide at half its height in the cold, and 0.91 eV at 300 K. The two states' parabolas cross 1.9 eV up, which is the classical barrier to capture without light. Any error in HSE06's gap passes into these energies. This capture is at the level (+3/+2), 0.79 eV above the valence-band top and 4.93 eV below the conduction-band bottom. That isn't among the levels above, since the state at a charge of +2 misses being stable by 0.01 eV where it comes nearest. In that state, it has 6 O at 1.79 to 2.59 Å, where Zr had 8 O at 2.04 to 2.47 Å, and lies 0.5 Å off the site, and one O atom has moved 0.9 Å towards the defect's site.", "The levels on the other site are only for information, and are from r²SCAN's energies in the first supercell, counted from HSE06's valence-band top. On Zr1 it costs 2.64 eV more in mid-gap, and has (+2/0) at 1.29 eV; (0/−2) at 3.23 eV.", "In the study in r²SCAN, but for the move of the valence-band top to HSE06's, the last hole at a charge of +3 is bound hardly more deeply, if at all, than one that traps itself in the perfect crystal, which gains 0.42 eV with its self-interaction avoided. So it may belong or pass to the host, and that charge may not be stable. HSE06 often makes so wide a gap too narrow, by a few tenths of an eV or, in the widest, by over 2 eV, so levels may lie further from one edge or both than is given, and one just inside the true gap may be missed."]}, "run_times": {"this_property": ["Our DFT code, r²SCAN single point (12 atoms, 75 k-points): 4 s on 4 vCPUs (AMD EPYC 9R45).", "Our DFT code, HSE06 single point with band energies (12 atoms, 75 k-points, bands at 6 k-points): 53 s on 16 vCPUs (AMD EPYC).", "Our DFT code, r²SCAN single point with band energies (12 atoms, 147 k-points, bands at 4 k-points): 10 s on 4 vCPUs (Intel Xeon 6975P-C).", "Our DFT code, r²SCAN DFPT Γ-point phonons, permittivity and Born charges with their ground state (12 atoms, 75 k-points, 75-point k-mesh for the density and further k-points of its own for the field's response): 77 s on 4 vCPUs (Intel Xeon Platinum 8488C).", "pydefect, finite-size charge corrections, 91 runs: 2 to 6 s each on 4 vCPUs, summing to 3.2 min.", "Its runs, timed or not, include those on the perfect crystal, and the semilocal search for the defect's structures."]}}